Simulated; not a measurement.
{"series": "A metal's adatom takes a ligand from the terrace and desorbs (the metal and its face: W on W(110); the atoms of that element that it already has: 1; its other ligands, which are O atoms: 1; the atoms of that element on the cell's terrace: 1)", "what_changes": "the element that it takes", "about": "These values are gathered from the members' own records, and the series may have further members that aren't given here. A pair of members is compared in the methods that have both. The methods disagree on it if two put it in opposite orders, each by more than any stated margin, and it's otherwise too close to tell if one is within that margin. Signs are counted likewise. A percentage is null where the mean size is within the margin. Agreement between methods doesn't show that they're right.", "quantities": [{"quantity": "the barrier to the ligand's uptake, from the lowest earlier minimum, in eV", "methods_and_checks": ["Plane-wave PAW DFT on slabs in the DFT code, with no zero-point terms. A learned potential proposed the structures, r²SCAN+rVV10 converged them, and any other method is a single point on those. This sort of step hasn't been checked against measurements. In a related check of 14 measured bonds of H, O, Cl and I atoms to metals, r²SCAN+rVV10 overbound by a mean 12% (28% in the four with a halogen), where RPBE erred by 5%. RPBE has no dispersion term, so can put a state that dispersion binds, as it does a large adsorbed molecule, far too high. The methods' agreement is therefore also counted without it. Each member's path starts from just one arrangement. So a difference of several tenths of an eV, or as much as a barrier itself, may only reflect the side from which the ligand comes, or a missed path."], "members": [{"member": "F", "note": "Its own record lists a doubt. The barrier counts from before a move of 4.4 Å to the path's start, whose own saddle wasn't located. ", "r²SCAN+rVV10": 0.57, "rev-vdW-DF2": 0.49, "RPBE": 0.37}, {"member": "Cl", "note": "Its own record lists a doubt. Its path ends 0.22 eV above the lowest adsorbed product found.", "r²SCAN+rVV10": 1.17, "rev-vdW-DF2": 1.16, "RPBE": 0.96}], "agreement": {"margin": 0.03, "all methods but RPBE": {"on_each_member's_sign": {"agree": 2, "disagree": 0}, "on_each_pair's_order": {"agree": 1, "disagree": 0}}, "all methods": {"on_each_member's_sign": {"agree": 2, "disagree": 0}, "on_each_pair's_order": {"agree": 1, "disagree": 0}}, "rev-vdW-DF2 against r²SCAN+rVV10": {"on_each_member's_sign": {"agree": 2, "disagree": 0}, "on_each_pair's_order": {"agree": 1, "disagree": 0}, "mean_difference": -0.045, "mean_absolute_difference_as_percent_of_the_mean_size": 5.2, "mean_absolute_difference_in_changes_between_members_as_percent_of_their_mean_size": 11.7}, "RPBE against r²SCAN+rVV10": {"on_each_member's_sign": {"agree": 2, "disagree": 0}, "on_each_pair's_order": {"agree": 1, "disagree": 0}, "mean_difference": -0.205, "mean_absolute_difference_as_percent_of_the_mean_size": 23.6, "mean_absolute_difference_in_changes_between_members_as_percent_of_their_mean_size": 1.7}}}, {"quantity": "the reaction energy of the ligand's uptake, to the lowest adsorbed product found, in eV", "methods_and_checks": ["Plane-wave PAW DFT on slabs in the DFT code, with no zero-point terms. A learned potential proposed the structures, r²SCAN+rVV10 converged them, and any other method is a single point on those. This sort of step hasn't been checked against measurements. In a related check of 14 measured bonds of H, O, Cl and I atoms to metals, r²SCAN+rVV10 overbound by a mean 12% (28% in the four with a halogen), where RPBE erred by 5%. RPBE has no dispersion term, so can put a state that dispersion binds, as it does a large adsorbed molecule, far too high. The methods' agreement is therefore also counted without it."], "members": [{"member": "F", "note": "Its own record lists a doubt.", "r²SCAN+rVV10": 0.37, "rev-vdW-DF2": 0.33, "RPBE": 0.27}, {"member": "Cl", "note": "Its own record lists a doubt.", "r²SCAN+rVV10": 0.92, "rev-vdW-DF2": 0.92, "RPBE": 0.71}], "agreement": {"margin": 0.03, "all methods but RPBE": {"on_each_member's_sign": {"agree": 2, "disagree": 0}, "on_each_pair's_order": {"agree": 1, "disagree": 0}}, "all methods": {"on_each_member's_sign": {"agree": 2, "disagree": 0}, "on_each_pair's_order": {"agree": 1, "disagree": 0}}, "rev-vdW-DF2 against r²SCAN+rVV10": {"on_each_member's_sign": {"agree": 2, "disagree": 0}, "on_each_pair's_order": {"agree": 1, "disagree": 0}, "mean_difference": -0.02, "mean_absolute_difference_as_percent_of_the_mean_size": 3.1, "mean_absolute_difference_in_changes_between_members_as_percent_of_their_mean_size": 7.3}, "RPBE against r²SCAN+rVV10": {"on_each_member's_sign": {"agree": 2, "disagree": 0}, "on_each_pair's_order": {"agree": 1, "disagree": 0}, "mean_difference": -0.155, "mean_absolute_difference_as_percent_of_the_mean_size": 24.0, "mean_absolute_difference_in_changes_between_members_as_percent_of_their_mean_size": 20.0}}}, {"quantity": "the desorption energy of the lowest adsorbed product found, in eV", "methods_and_checks": ["Plane-wave PAW DFT on slabs in the DFT code, with no zero-point terms. A learned potential proposed the structures, r²SCAN+rVV10 converged them, and any other method is a single point on those. This sort of step hasn't been checked against measurements. In a related check of 14 measured bonds of H, O, Cl and I atoms to metals, r²SCAN+rVV10 overbound by a mean 12% (28% in the four with a halogen), where RPBE erred by 5%. RPBE has no dispersion term, so can put a state that dispersion binds, as it does a large adsorbed molecule, far too high. The methods' agreement is therefore also counted without it."], "members": [{"member": "F", "note": "Its own record lists a doubt.", "r²SCAN+rVV10": 5.05, "rev-vdW-DF2": 4.6, "RPBE": 3.56}, {"member": "Cl", "note": "Its own record lists a doubt.", "r²SCAN+rVV10": 5.47, "rev-vdW-DF2": 5.18, "RPBE": 3.71}], "agreement": {"margin": 0.03, "all methods but RPBE": {"on_each_member's_sign": {"agree": 2, "disagree": 0}, "on_each_pair's_order": {"agree": 1, "disagree": 0}}, "all methods": {"on_each_member's_sign": {"agree": 2, "disagree": 0}, "on_each_pair's_order": {"agree": 1, "disagree": 0}}, "rev-vdW-DF2 against r²SCAN+rVV10": {"on_each_member's_sign": {"agree": 2, "disagree": 0}, "on_each_pair's_order": {"agree": 1, "disagree": 0}, "mean_difference": -0.37, "mean_absolute_difference_as_percent_of_the_mean_size": 7.0, "mean_absolute_difference_in_changes_between_members_as_percent_of_their_mean_size": 38.1}, "RPBE against r²SCAN+rVV10": {"on_each_member's_sign": {"agree": 2, "disagree": 0}, "on_each_pair's_order": {"agree": 1, "disagree": 0}, "mean_difference": -1.62, "mean_absolute_difference_as_percent_of_the_mean_size": 30.9, "mean_absolute_difference_in_changes_between_members_as_percent_of_their_mean_size": 64.3}}}, {"quantity": "the reaction energy, to the product in the gas, in eV", "methods_and_checks": ["Plane-wave PAW DFT on slabs in the DFT code, with no zero-point terms. A learned potential proposed the structures, r²SCAN+rVV10 converged them, and any other method is a single point on those. This sort of step hasn't been checked against measurements. In a related check of 14 measured bonds of H, O, Cl and I atoms to metals, r²SCAN+rVV10 overbound by a mean 12% (28% in the four with a halogen), where RPBE erred by 5%. RPBE has no dispersion term, so can put a state that dispersion binds, as it does a large adsorbed molecule, far too high. The methods' agreement is therefore also counted without it."], "members": [{"member": "F", "note": "Its own record lists a doubt.", "r²SCAN+rVV10": 5.42, "rev-vdW-DF2": 4.93, "RPBE": 3.82}, {"member": "Cl", "note": "Its own record lists a doubt.", "r²SCAN+rVV10": 6.39, "rev-vdW-DF2": 6.1, "RPBE": 4.42}], "agreement": {"margin": 0.03, "all methods but RPBE": {"on_each_member's_sign": {"agree": 2, "disagree": 0}, "on_each_pair's_order": {"agree": 1, "disagree": 0}}, "all methods": {"on_each_member's_sign": {"agree": 2, "disagree": 0}, "on_each_pair's_order": {"agree": 1, "disagree": 0}}, "rev-vdW-DF2 against r²SCAN+rVV10": {"on_each_member's_sign": {"agree": 2, "disagree": 0}, "on_each_pair's_order": {"agree": 1, "disagree": 0}, "mean_difference": -0.39, "mean_absolute_difference_as_percent_of_the_mean_size": 6.6, "mean_absolute_difference_in_changes_between_members_as_percent_of_their_mean_size": 20.6}, "RPBE against r²SCAN+rVV10": {"on_each_member's_sign": {"agree": 2, "disagree": 0}, "on_each_pair's_order": {"agree": 1, "disagree": 0}, "mean_difference": -1.78, "mean_absolute_difference_as_percent_of_the_mean_size": 30.2, "mean_absolute_difference_in_changes_between_members_as_percent_of_their_mean_size": 38.1}}}]}